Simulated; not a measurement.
{"formula": "C20H15NO", "space_group": "P-1", "property": "effective masses", "method": {"name": "r²SCAN+rVV10 without spin–orbit coupling or phonons, as the bare bands' conductivity masses, averaged over each edge's carriers at 300 K", "program": "The DFT code and BoltzTraP2 26.3.1"}, "notes": ["A carrier's mass is the harmonic mean over directions.", "The distance to the next band is the least at one k-point, among the states within 0.1 eV of the edge.", "A density-of-states mass gives the effective density of states at 300 K, and can lie under the conductivity mass where a band isn't parabolic.", "Values are capped at 50 mₑ. A heavier mass is only rough, and the interpolation's noise can make it far too light.", "Coordinates of k are in the reciprocal axes of the conventional cell.", "The remaining notes are on the crystal's structure and ground state.", "In a crystal of molecules, the gap in r²SCAN+rVV10 was typically 35 to 45% narrower than by G₀W₀ in our tests."], "values": {"electron_mass_mₑ": 6.9, "electron_masses_by_direction_mₑ": {"at 9° from the normal to the bc plane": 3.4, "at 7° from b": 10, "at 5° from the normal to the ab plane": 21}, "electron_density_of_states_mass_mₑ": 6.0, "effective_density_of_conduction_states_at_300_K_per_cm3": 3.7e+20, "conduction_bottom_at": "zone-boundary point k = (0.5, 0.5, 0.5)", "distance_to_the_next_conduction_band_eV": 0.23, "hole_mass_mₑ": 14, "hole_masses_by_direction_mₑ": {"at 12° from [1−1−1]": 8.0, "at 17° from a": 15, "at 23° from b": "over 50"}, "hole_density_of_states_mass_mₑ": 8.8, "effective_density_of_valence_states_at_300_K_per_cm3": 6.5e+20, "valence_top_at": "zone-boundary point k = (0.5, 0.5, 0.5)", "distance_to_the_next_valence_band_eV": 0.12}, "structure": {"cell": {"a": 7.019, "b": 8.848, "c": 11.745, "alpha": 88.68, "beta": 81.2, "gamma": 68.47}, "sites": [["C", "2i", 0.0153, 0.1894, 0.1995], ["C", "2i", 0.0232, 0.8019, 0.3168], ["C", "2i", 0.03, 0.0329, 0.6645], ["C", "2i", 0.0428, 0.0286, 0.2324], ["C", "2i", 0.0936, 0.6571, 0.6095], ["C", "2i", 0.099, 0.2118, 0.0905], ["C", "2i", 0.1116, 0.6662, 0.7259], ["C", "2i", 0.1297, 0.7527, 0.2027], ["C", "2i", 0.1456, 0.8966, 0.1494], ["C", "2i", 0.1752, 0.5907, 0.1622], ["C", "2i", 0.2148, 0.5188, 0.5418], ["C", "2i", 0.2376, 0.9235, 0.0397], ["C", "2i", 0.2569, 0.5338, 0.7715], ["C", "2i", 0.2935, 0.1197, 0.9065], ["C", "2i", 0.3598, 0.8011, 0.9559], ["C", "2i", 0.3581, 0.386, 0.5872], ["C", "2i", 0.3787, 0.3968, 0.7027], ["C", "2i", 0.4073, 0.0012, 0.8253], ["C", "2i", 0.444, 0.8377, 0.8511], ["C", "2i", 0.4833, 0.2347, 0.515], ["H", "2i", 0.0177, 0.2414, 0.4275], ["H", "2i", 0.0178, 0.2801, 0.6235], ["H", "2i", 0.0891, 0.3302, 0.0596], ["H", "2i", 0.1162, 0.9624, 0.587], ["H", "2i", 0.1383, 0.5143, 0.2321], ["H", "2i", 0.1992, 0.5135, 0.4517], ["H", "2i", 0.2617, 0.2476, 0.8943], ["H", "2i", 0.2755, 0.5395, 0.8612], ["H", "2i", 0.3842, 0.6771, 0.9787], ["H", "2i", 0.3766, 0.8348, 0.4491], ["H", "2i", 0.394, 0.1563, 0.5124], ["H", "2i", 0.469, 0.0351, 0.7428], ["H", "2i", 0.4951, 0.2976, 0.7387], ["H", "2i", 0.4617, 0.259, 0.2114], ["H", "2i", 0.5293, 0.2627, 0.4264], ["O", "2i", 0.241, 0.5295, 0.0636], ["N", "2i", 0.21, 0.084, 0.0129]], "relaxed_in": "r²SCAN+rVV10", "starting_structure": "a measured one from the Crystallography Open Database"}, "ground_state": {"method": "r²SCAN+rVV10", "program": "dft", "energy_above_hull_meV_per_atom": 191, "magnetic_order": "none"}, "notes_on_the_results": {"notes": ["Holes, whose edge lies at the zone-boundary point k = (0.5, 0.5, 0.5): 8.04 mₑ at 12° from [1−1−1], 15.1 at 17° from a and 55 at 23° from b, with a harmonic mean of 14.4. Their density-of-states mass, with all bands and valleys, is 8.79 mₑ. At the edge's own wavevector, the next band lies 0.34 eV lower. Among the states within 0.1 eV of the edge, that vertical distance falls to about 0.12 eV.", "The remaining notes are on the crystal's structure and ground state.", "Its volume ends 7% smaller than in the measured structure from which it began. The calculation leaves out thermal and zero-point expansion."], "on_the_method": {"known_error": "We have no test on crystals of molecules or on bands as narrow as its electrons' and holes', whose masses depend strongly on the functional, and whose real carriers often hop as small polarons."}}, "run_times": {"this_property": ["r²SCAN+rVV10 single point with band energies, 6 runs (74 atoms, 18 k-points): from 17 s (bands at 7 k-points) to 1.9 min (bands at 320 k-points) on 16 vCPUs (Intel Xeon), summing to 5.3 min.", "BoltzTraP2, band interpolation and Boltzmann transport (74 atoms, 7 bands, 305 irreducible k-points): 4 s on 4 vCPUs (AMD EPYC).", "Together these used 86 vCPU-minutes."]}}